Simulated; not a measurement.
{"formula": "Sn3AsS6", "space_group": "P2_1/m", "property": "Mössbauer parameters", "of": {"nucleus": "119Sn"}, "method": {"name": "r²SCAN+rVV10", "program": "dft", "known_error": "In our tests its isomer shifts missed 27 measured ones by 0.12 mm/s on average, and its splittings were typically a quarter off, and too large for tin(II)."}, "notes": ["The parameters are for atoms at rest. Velocities are for the γ ray of 23.87 keV. The splitting has the sign of eQVzz, for the excited level's tabulated quadrupole moment Q of −132 mb (Stone, IAEA, INDC(NDS)-0833, 2021). A site's number counts its element's sites in the structure's order.", "The isomer shift is against CaSnO₃ or SnO₂, from the density at the nucleus by a straight line that is fitted to the measured shifts of 27 sites. How well it ranks similar crystals hasn't been tested.", "Spin–orbit coupling is left out, which can move the gradients at and beside Sn. In our tests it moved some heavy elements' by next to nothing, and Bi's in Bi₂Se₃ by over half."], "structure": {"cell": {"a": 11.214, "b": 3.652, "c": 12.28, "beta": 104.35}, "sites": [["Sn", "2e", 0.0497, 0.25, 0.357], ["Sn", "2e", 0.4304, 0.25, 0.8708], ["Sn", "2e", 0.6492, 0.25, 0.5506], ["As", "2e", 0.8406, 0.25, 0.0526], ["S", "2e", 0.027, 0.25, 0.8795], ["S", "2e", 0.2719, 0.25, 0.3066], ["S", "2e", 0.3949, 0.25, 0.0695], ["S", "2e", 0.4382, 0.25, 0.5999], ["S", "2e", 0.7477, 0.25, 0.2002], ["S", "2e", 0.8529, 0.25, 0.4942]], "relaxed_in": "r²SCAN+rVV10", "starting_structure": "a calculated one from the Alexandria database"}, "values": {"sites": {"Sn1": {"isomer_shift_mm_per_s": 3.46, "quadrupole_splitting_mm_per_s": 1.14, "Vzz_1e21_V_per_m2": -13.4, "asymmetry": 0.39, "Vzz_axis": "at 48° to its shortest bond (to S)"}, "Sn2": {"isomer_shift_mm_per_s": 2.52, "quadrupole_splitting_mm_per_s": -0.18, "Vzz_1e21_V_per_m2": 2.17, "asymmetry": 0.3, "Vzz_axis": "towards a neighbouring S"}, "Sn3": {"isomer_shift_mm_per_s": 1.13, "quadrupole_splitting_mm_per_s": -0.13, "Vzz_1e21_V_per_m2": 1.51, "asymmetry": 0.67, "Vzz_axis": "at 63° to its shortest bond (to S)"}}, "mean_isomer_shift_mm_per_s": 2.37}, "ground_state": {"method": "r²SCAN+rVV10", "program": "dft", "energy_above_hull_meV_per_atom": 130, "magnetic_order": "none"}, "notes_on_the_results": {"notes": ["By Löwdin's projections, Sn1's valence shell holds 1.82 s and 1.74 p electrons, of which the p orbital along the axis of Vzz holds 0.69 electrons, and the two across it 0.52 each on average; Sn2's valence shell holds 1.53 s and 1.85 p electrons, of which the p orbital along the axis of Vzz holds 0.61 electrons, and the two across it 0.62 each on average; Sn3's valence shell holds 1.18 s and 1.98 p electrons, of which the p orbital along the axis of Vzz holds 0.65 electrons, and the two across it 0.66 each on average. These counts move charge from anions to cations, so they compare only between sites with like neighbours, and to about 0.03 electron. In our tests an imbalance of under 0.2 electron followed the gradient poorly. In a few test crystals an s electron was worth about +3.6 mm/s of shift, and a p electron −0.4."]}, "run_times": {"this_property": ["r²SCAN+rVV10 single point with electric field gradients, 2 runs (20 atoms): 27 s (192 k-points) and 54 s (420 k-points) on 16 vCPUs (AMD EPYC).", "r²SCAN+rVV10 single point (20 atoms, 192 k-points): 37 s on 16 vCPUs (AMD EPYC).", "Together these used 31 vCPU-minutes."]}}